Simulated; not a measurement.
{"material": "amorphous Ta₅₄Nb₂₄Zr₂₂ oxide", "family": "optical oxide films and glasses", "design": {"base": "Ta", "second": "Zr", "second_percent": 22, "third": "Nb", "third_percent": 24, "fourth": null, "fourth_percent": 0}, "nominal_atomic_percent": {"Nb": 7.08, "O": 70.5, "Ta": 15.93, "Zr": 6.49}, "method": "One cell of this glass, which learned potentials quenched from the melt and DFT then relaxed. One cell's values scatter about the glass's. Springs kept the hot anions from pairing. So fast a quench leaves more disorder than a real glass has, and the composition may really crystallise or unmix. VASP then calculated the cells in r²SCAN+rVV10 at one k-point, without spin. A cell counts as relaxed if no force is over 0.15 eV/Å. A learned potential proposes how the ions follow a strain or a field, and directions in which it slides are pinned. That can leave one cell's modulus a fifth too high. The moduli are Voigt's averages, an upper bound. Neighbours are counted within 1.32 times the cation's usual distance to its three nearest anions, and their means are over the cations. The mean bond length averages each kind of bond's median. The formation energy is from the elements' crystals and molecules, whose runs had their own cutoff and k-meshes, with no correction. The electrons' responses are plain r²SCAN's. The spectrum is of independent electrons on a finer mesh, with the empty bands raised by HSE06's shift. Tauc's line is fitted where α is 30,000 to 200,000 per cm, and no gap is given where it ends well below the cells' lowest transitions. The index is at 633 nm, from ε∞ in a finite field, with that spectrum's dispersion.", "check_against_measurements": {"summary": "Against measurements on dense films and bulk glasses of oxides and oxynitrides, this method's mean error, and its root-mean-square error in a change, were: density 1% low and 5% (45 cases); Young's modulus 18% low and 21% (29 cases); index 1% high and 3% (34 cases); dielectric constant κ 3% low and 37% (76 cases); Tauc gap 13% low and 23% (31 cases, and 1 with no value). Over amorphous materials of all sorts, they were 1% high and 2% for 50 bond lengths, and 1% high and 13% for 53 coordination numbers. No formation energy or thermal conductivity was compared.", "properties": {"density": {"bar": "met", "least_change_taken_as_resolved": "12%"}, "Young's modulus": {"bar": "missed, with an error in a change of 21% (23% among films), against a bar of 11% and 64% for predicting no change", "least_change_taken_as_resolved": "26%"}, "refractive index": {"bar": "missed, with an error in a change of 4.1% among films, against a bar of 3.5% and 19% for predicting no change", "least_change_taken_as_resolved": "7%"}, "dielectric constant κ": {"bar": "missed, with an error in a change of 37% (45% among films), against a bar of 15% and 90% for predicting no change", "least_change_taken_as_resolved": "57%"}, "Tauc gap": {"bar": "missed, with an error in a change of 23%, against a bar of 9% and 39% for predicting no change", "least_change_taken_as_resolved": "26%"}, "mean bond length": {"bar": "missed, with an error in a change of 2.7% among films, against a bar of 2% and 22% for predicting no change", "least_change_taken_as_resolved": "4%"}, "mean coordination number": {"bar": "missed, with an error in a change of 13% (15% among films), against a bar of 10% and 69% for predicting no change", "least_change_taken_as_resolved": "17%"}}}, "atoms_in_the_cell": {"Nb": 7, "O": 72, "Ta": 17, "Zr": 6}, "density_g_per_cm3": 6.476, "youngs_modulus_gpa": 109.903, "mean_coordination": 5.6, "mean_bond_length_angstrom": 1.991, "formation_energy_ev_per_atom": -3.101, "static_dielectric_constant": 19.679, "refractive_index": 2.141, "tauc_gap_ev": 4.61, "bulk_modulus_gpa": 76.012, "shear_modulus_gpa": 43.646, "electronic_dielectric_constant": 4.389, "hse06_gap_between_levels_at_gamma_ev": 4.727, "failures": [], "structure_from_the_learned_potential": {"cubic_cell_side_angstrom": 11.207, "positions_angstrom": {"Nb": [[8.413, 10.264, 8.106], [1.276, 9.217, 6.046], [0.377, 4.813, 2.393], [1.493, 9.662, 1.367], [8.573, 2.601, 10.083], [6.772, 2.17, 6.771], [2.591, 7.202, 10.19]], "O": [[9.383, 0.209, 2.386], [4.942, 9.902, 8.79], [11.072, 8.901, 4.803], [6.607, 2.897, 10.612], [9.564, 7.206, 10.647], [5.006, 4.62, 1.79], [9.89, 0.2, 8.517], [5.943, 0.986, 7.915], [3.17, 3.414, 11.154], [0.485, 3.734, 0.931], [2.844, 8.177, 5.739], [10.537, 0.643, 5.093], [4.856, 2.062, 1.272], [10.095, 3.8, 3.087], [4.245, 1.274, 10.141], [8.636, 9.305, 0.939], [8.196, 0.297, 6.563], [7.426, 10.312, 9.588], [8.303, 2.45, 8.181], [0.976, 10.971, 3.013], [7.248, 5.281, 3.465], [2.554, 10.679, 8.875], [6.794, 11.176, 2.9], [5.815, 6.369, 7.181], [3.996, 6.131, 4.399], [5.296, 7.441, 2.631], [0.53, 9.719, 7.609], [1.989, 8.058, 0.684], [6.113, 10.183, 0.542], [8.454, 6.094, 8.473], [3.352, 1.558, 7.182], [11.118, 7.093, 6.685], [1.512, 1.549, 10.481], [0.472, 10.223, 11.094], [5.775, 3.672, 6.888], [4.818, 4.401, 9.33], [6.951, 9.286, 6.968], [7.436, 2.702, 2.977], [8.422, 2.736, 5.594], [4.795, 3.33, 4.1], [6.209, 5.539, 11.197], [1.06, 7.859, 9.37], [2.914, 10.838, 0.881], [10.889, 9.07, 2.188], [8.649, 9.827, 4.381], [4.342, 8.003, 10.724], [2.196, 4.54, 2.906], [6.188, 1.193, 5.189], [10.394, 2.638, 9.93], [11.008, 6.318, 1.438], [9.291, 7.317, 3.294], [4.038, 0.522, 3.693], [2.198, 2.586, 4.898], [0.367, 6.009, 4.077], [7.85, 6.81, 1.166], [2.801, 8.917, 3.046], [3.151, 4.458, 6.331], [0.763, 1.333, 7.698], [8.347, 1.074, 0.044], [9.12, 8.53, 8.125], [8.312, 7.296, 5.824], [9.343, 5.159, 5.235], [0.021, 3.248, 6.413], [6.839, 7.677, 9.559], [2.182, 3.712, 8.489], [11.13, 5.158, 9.201], [1.955, 10.845, 5.439], [8.636, 4.448, 10.68], [2.13, 5.599, 10.768], [2.218, 1.871, 2.252], [5.339, 9.241, 4.722], [3.399, 6.553, 8.453]], "Ta": [[2.301, 0.899, 3.928], [3.994, 8.099, 4.125], [10.195, 6.806, 5.023], [5.099, 3.772, 11.201], [1.81, 2.774, 6.942], [7.419, 7.42, 7.367], [3.362, 4.387, 4.373], [5.755, 9.128, 10.237], [9.683, 7.716, 1.535], [4.122, 0.465, 8.529], [10.301, 10.547, 3.75], [4.41, 5.18, 7.728], [6.259, 6.007, 2.048], [2.965, 1.539, 0.536], [8.495, 3.876, 4.051], [7.966, 6.169, 10.396], [7.832, 10.923, 1.257]], "Zr": [[6.927, 10.449, 5.055], [5.679, 1.747, 3.107], [10.039, 1.669, 6.812], [1.027, 3.787, 10.188], [10.638, 6.922, 8.679], [0.695, 11.123, 9.286]]}}, "structure_relaxed_by_dft": {"cubic_cell_side_angstrom": 11.163, "positions_angstrom": {"Nb": [[8.364, 10.224, 8.096], [1.228, 9.104, 6.077], [0.379, 4.779, 2.35], [1.488, 9.634, 1.377], [8.565, 2.585, 10.04], [6.72, 2.165, 6.77], [2.584, 7.177, 10.166]], "O": [[9.331, 0.218, 2.369], [4.889, 9.798, 8.753], [11.029, 8.866, 4.76], [6.59, 2.907, 10.527], [9.554, 7.184, 10.602], [4.961, 4.632, 1.815], [9.81, 0.231, 8.53], [5.936, 0.905, 7.874], [3.165, 3.391, 11.098], [0.465, 3.696, 0.884], [2.841, 8.125, 5.742], [10.488, 0.675, 5.07], [4.857, 2.056, 1.26], [10.051, 3.788, 3.061], [4.237, 1.245, 10.069], [8.577, 9.257, 0.944], [8.18, 0.289, 6.537], [7.385, 10.246, 9.603], [8.255, 2.457, 8.134], [0.964, 10.942, 2.98], [7.208, 5.281, 3.498], [2.509, 10.614, 8.816], [6.768, 11.124, 2.908], [5.752, 6.328, 7.154], [3.998, 6.122, 4.338], [5.285, 7.483, 2.615], [0.451, 9.73, 7.586], [1.958, 8.02, 0.684], [6.033, 10.153, 0.579], [8.421, 6.042, 8.441], [3.332, 1.52, 7.102], [0.004, 7.151, 6.633], [1.525, 1.553, 10.442], [0.45, 10.215, 11.078], [5.668, 3.629, 6.916], [4.797, 4.473, 9.342], [6.924, 9.241, 6.96], [7.415, 2.703, 2.939], [8.357, 2.741, 5.585], [4.804, 3.321, 4.118], [6.215, 5.52, 0.037], [1.046, 7.865, 9.349], [2.933, 10.767, 0.851], [10.836, 9.041, 2.187], [8.621, 9.769, 4.359], [4.343, 7.911, 10.717], [2.209, 4.509, 2.813], [6.176, 1.196, 5.169], [10.379, 2.614, 9.835], [11.009, 6.304, 1.415], [9.279, 7.249, 3.272], [4.03, 0.498, 3.704], [2.184, 2.584, 4.857], [0.401, 5.96, 4.058], [7.855, 6.763, 1.171], [2.763, 8.907, 3.032], [3.08, 4.479, 6.242], [0.758, 1.371, 7.684], [8.315, 1.081, 0.049], [9.078, 8.493, 8.114], [8.302, 7.25, 5.819], [9.352, 5.129, 5.234], [0.032, 3.273, 6.379], [6.812, 7.625, 9.53], [2.305, 3.742, 8.423], [11.151, 5.14, 9.113], [1.9, 10.737, 5.404], [8.648, 4.419, 10.653], [2.144, 5.567, 10.748], [2.215, 1.845, 2.247], [5.305, 9.213, 4.746], [3.325, 6.559, 8.39]], "Ta": [[2.289, 0.863, 3.949], [3.965, 8.088, 4.116], [10.178, 6.793, 4.974], [5.09, 3.779, 0.008], [1.828, 2.789, 6.882], [7.365, 7.362, 7.349], [3.348, 4.378, 4.301], [5.728, 9.088, 10.221], [9.664, 7.687, 1.499], [4.09, 0.418, 8.469], [10.263, 10.518, 3.726], [4.314, 5.151, 7.709], [6.232, 6.019, 2.068], [2.987, 1.514, 0.552], [8.461, 3.882, 4.046], [7.946, 6.135, 10.364], [7.773, 10.881, 1.248]], "Zr": [[6.909, 10.404, 5.049], [5.672, 1.748, 3.12], [9.997, 1.693, 6.792], [1.085, 3.76, 10.132], [10.619, 6.907, 8.625], [0.659, 11.113, 9.265]]}}, "run_times": ["melt and quench on the learned potential PET-MAD-S 1.6 (with VASP's single points, to correct its pressure), 6 runs (98 to 102 atoms): 7,153 to 8,324 s each on 4 vCPUs (AMD EPYC).", "r²SCAN+rVV10 relaxation in VASP, 6 runs (98 to 102 atoms): 404 to 1,402 s each on 16 vCPUs (AMD EPYC, Intel Xeon).", "r²SCAN response to a field in VASP, 4 runs (98 to 102 atoms): 1,533 to 3,661 s each on 16 vCPUs (AMD EPYC, Intel Xeon).", "r²SCAN+rVV10 force constants in VASP, 4 runs (98 to 102 atoms): 626 to 986 s each on 16 vCPUs (AMD EPYC, Intel Xeon).", "r²SCAN+rVV10 elastic constants in VASP, 6 runs (98 to 102 atoms): 795 to 2,036 s each on 16 vCPUs (AMD EPYC, Intel Xeon).", "HSE06 levels in VASP, 4 runs (98 to 102 atoms): 170 to 376 s each on 16 vCPUs (AMD EPYC, Intel Xeon).", "r²SCAN optical spectrum in VASP, 4 runs (98 to 102 atoms): 609 to 1,188 s each on 16 vCPUs (AMD EPYC)."]}